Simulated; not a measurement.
{"formula": "Ba3Ti2O7", "space_group": "Fmm2", "property": "point defect", "of": {"defect": "K on Ba's site", "site": ["Ba", "8c", 0, 0.1835, 0.0014]}, "method": {"name": "HSE06 supercell at one k-point, with the atoms held where r²SCAN left them after a search in PBEsol, and corrected for its size", "program": "VASP 6.6.1, with our DFT code for the band gap and the permittivities, and pydefect 0.10.1 for the correction", "known_error": "Only two deep acceptors' levels were checked, which were 0.06 and 0.13 eV deeper than measured."}, "notes": ["This K has no valence electron left to give once the defect's charge is −1, so at +1 the further holes are on the host's atoms, some of which may have formed a new bond. Only the nearest neighbours are listed, so longer bonds may be left out.", "In such a compound of Ti, HSE06's gap may be too wide as well as too narrow, and the levels' depths err with it.", "The remaining notes are on the crystal's structure and ground state.", "The gap in r²SCAN is typically 20 to 30% too narrow, by our tests."], "caution": "Some of these results are doubtful; see the notes after them.", "values": {"host_band_gap_eV": 3.87, "stable_charges": null, "transition_levels": [{"charges": "+1/0", "above_valence_band_eV": null, "below_conduction_band_eV": null}, {"charges": "0/-1", "above_valence_band_eV": null, "below_conduction_band_eV": null}]}, "structure": {"cell": {"a": 5.697, "b": 21.234, "c": 5.714}, "sites": [["Ba", "4a", 0, 0, 0], ["Ba", "8c", 0, 0.1835, 0.0014], ["Ti", "8c", 0, 0.095, 0.4882], ["O", "4a", 0, 0, 0.5147], ["O", "8c", 0, 0.1861, 0.5142], ["O", "16e", 0.245, 0.0945, 0.2659]], "relaxed_in": "r²SCAN", "starting_structure": "a calculated one from the Materials Project"}, "ground_state": {"method": "r²SCAN", "program": "our DFT code", "energy_above_hull_meV_per_atom": 5, "magnetic_order": "none"}, "notes_on_the_results": {"notes": ["Charges from +1 to −1 were calculated, in a supercell of 108 atoms whose images lie 12.1 Å apart. There, at one mean-value k-point, away from Γ, VASP relaxed eight defect structures with PBEsol, and then, with r²SCAN, the best at each charge that the defect held. A relaxation stops, often at its first step in the second functional, once it is predicted to gain under 4 meV more in the first or 8 meV in the second, and that gain is counted. One that runs out of steps may have up to 50 meV left. The size correction (after Kumagai and Oba) uses a static permittivity of 27 to 50 by axis. Of two sites it is on the one that is lowest at a charge of −1, by 0.52 eV in PBEsol. Its other charges were started only there, and on another site its levels may differ.", "VASP then ran HSE06 on three of the defect's structures and on the perfect cell, with the atoms held. Those are the states that were stable in r²SCAN or might become so, and the hybrid hasn't tested any other charge. The valence-band top is the perfect cell's highest level, moved by r²SCAN's step from its k-point to the true top, and the gap of 3.9 eV is HSE06's by our DFT code.", "The study in r²SCAN has these doubts. A hole traps itself beside it by 0.58 eV, and in the perfect crystal by 0.47 eV, so the defect hardly binds it, and the energy and levels at a charge of 0 aren't counted. The hybrid ran only on its structures, so a level beside a charge of 0 isn't settled here either.", "As the Fermi level rises through the gap, the defect's charge seems to go from +1 to 0, then −1. (+1/0) isn't settled, and came out 0.30 eV above the valence-band top and 3.57 eV below the conduction-band bottom. (0/−1) isn't settled, and came out 0.52 eV above the valence-band top and 3.35 eV below the conduction-band bottom.", "Counting from the valence-band top, the study from r²SCAN's energies, in the same gap, has (0/−1) at 0.58 eV. That study's energy at a charge of 0 isn't plain r²SCAN's, whose self-interaction tends to spread a carrier. The trapped hole's energy is taken from its orbital, as calculated in the same structure without that carrier. Not all of that study's levels are settled.", "At a charge of −1, it has 9 O at 2.77 to 2.96 Å and 1 Ti at 3.33 Å, where Ba had 9 O at 2.74 to 2.93 Å and 1 Ti at 3.36 Å. At a charge of 0, with one unpaired electron and 84% of the atoms' spin on two O, it has 9 O at 2.78 to 3.03 Å and 2 Ti at 3.36 Å, where Ba had 9 O at 2.74 to 2.93 Å and 2 Ti at 3.36 to 3.41 Å. At a charge of +1, it has 8 O at 2.55 to 2.86 Å, where Ba had 9 O at 2.74 to 2.93 Å (of which 1 O is now 3.33 Å away), and lies 0.3 Å off the site, and 2 O atoms have moved 0.6 to 0.8 Å off their sites.", "At a charge of +1, HSE06 leaves a force of 1.0 eV/Å, net of any in the perfect cell, on an atom, so that state might gain up to some tenths of an eV by relaxing. With self-interaction taken out, the study in r²SCAN traps a hole 0.58 eV from the valence-band top, at a charge of 0. Methods can differ by half an eV or more on such a carrier, even on one structure.", "No starting structure put a second hole into the first one's distortion, so a state with two may lie lower than any here, which would deepen its level or add one."]}, "run_times": {"this_property": ["Our DFT code, r²SCAN single point (12 atoms, 64 k-points): 15 s on 4 vCPUs (Intel Xeon Platinum 8375C).", "Our DFT code, HSE06 single point with band energies (12 atoms, 64 k-points, bands at 2 k-points): 19 min on 16 vCPUs (AMD EPYC).", "Our DFT code, r²SCAN single point with band energies (12 atoms, 135 k-points, bands at 4 k-points): 16 s on 4 vCPUs (AMD EPYC).", "Our DFT code, r²SCAN DFPT Γ-point phonons, permittivity and Born charges with their ground state (12 atoms, 96 k-points, further k-points of its own for the field's response): 36 s on 16 vCPUs (AMD EPYC).", "pydefect, finite-size charge corrections, 18 runs: 2 to 5 s each on 4 vCPUs, summing to 55 s.", "Its runs, timed or not, include those on the perfect crystal, and the semilocal search for the defect's structures."]}}